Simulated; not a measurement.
{"formula": "AgOF", "space_group": "P-1", "property": "band gap and magnetic moments under pressure", "method": {"name": "r²SCAN, from cells of slightly less and more volume with the shape and atoms relaxed, at 0 K", "program": "dft", "known_error": "In our tests of r²SCAN on nine mostly stiff crystals without moments, the gap's dE/d ln V was on average 1.0 eV from the measured one and its dE/dP 7 meV per GPa, though a soft crystal's error per GPa can be many times that, and those tests say nothing of a magnet's slopes."}, "notes": ["The remaining notes are on the crystal's structure and ground state.", "Where the moments lie on non-metals, the gap in r²SCAN can be far narrower than a hybrid functional's.", "r²SCAN can choose the wrong magnetic order, or give one to a crystal that really has none."], "caution": "Some of these results are doubtful; see the notes after them.", "structure": {"cell": {"a": 3.231, "b": 3.597, "c": 7.81, "alpha": 96.24, "beta": 95.24, "gamma": 88.15}, "sites": [["Ag", "2i", 0.1942, 0.21, 0.3349], ["O", "2i", -0.0603, 0.1385, 0.0457], ["F", "2i", 0.3087, 0.2876, 0.6453]], "relaxed_in": "r²SCAN", "starting_structure": "a calculated one from the Alexandria database"}, "values": {"gap_slope_with_pressure_meV_per_GPa": -48.7, "gap_slope_with_log_volume_eV": 0.88, "least_direct_gap_slope_with_log_volume_eV": null, "log_moment_slope_with_log_volume": 0.09, "hydrostatic_bulk_modulus_GPa": 18.0}, "ground_state": {"method": "r²SCAN", "program": "dft", "energy_above_hull_meV_per_atom": 48, "band_gap_eV": 0.74, "magnetic_order": "antiferromagnetic"}, "notes_on_the_results": {"notes": ["With 2% less and more volume (steps of 0.02 in ln V), and the shape and atoms relaxed, in the same magnetic order, the pressure changes by +0.36 and −0.36 GPa, which is a bulk modulus of 18.0 GPa. Each 1% of volume changes a by 0.64%, b by −0.41% and c by 1.07%, and the angles too.", "The r²SCAN gap changes by −18 meV when squeezed and by +17 meV when stretched, so dE/d ln V is 0.88 eV and dE/dP is −48.7 meV per GPa.", "The least direct gap changes by −50 meV when squeezed and by −28 meV when stretched. Those make no single slope. The squeezed side alone gives a dE/d ln V of 2.50 eV and the stretched side −1.40, and neither counts as a result.", "The integral of the spin density's size, which is 0.33 μB per atom, changes by −0.14% when squeezed and by +0.22% when stretched, so d ln m/d ln V is 0.09.", "Its elastic constants give a hydrostatic bulk modulus of 16.4 GPa instead, so the modulus and any slopes are rough.", "A slope of under 1 eV in the volume is within the method's error, so even its sign is unsure.", "The remaining notes are on the crystal's structure and ground state.", "The crystal's relaxation moved far from the starting structure."]}, "run_times": {"this_property": ["r²SCAN relaxation in a fixed cell, 11 runs (12 atoms, 224 k-points, spin-polarised): from 19 s (2 steps) to 42 s (5 steps) on 16 vCPUs (AMD EPYC), summing to 5.5 min.", "r²SCAN single point with band energies, 3 runs (12 atoms, 224 k-points, bands at 104 k-points, spin-polarised): 17 to 20 s each on 16 vCPUs (AMD EPYC), summing to 55 s.", "Together these used 1.7 vCPU-hours."]}}